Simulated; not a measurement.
{"film": "amorphous MgAl₂O₄", "guest": "Ni", "charge": "0", "method": "Plane-wave PAW DFT in our DFT code, at Γ, in fixed periodic cells with one added atom of the guest. Many starts were proposed by a learned potential, and r²SCAN found every structure here, with a cutoff of 330 eV, coarse grids and a held total spin. Energies are single points at those structures, with a free spin and the program's search for lower electronic states, in r²SCAN, r²SCAN+rVV10 and PBEsol at 570 eV, and in HSE06 and DD-PBE0 at 510 eV. (The cutoffs are smooth, and the program's warnings quote their upper ends, 10% higher.) Another method may prefer another site, spin or path than r²SCAN's. DD-PBE0 is PBE0 with 1/ε∞ of exact exchange, here 0.36. A full shell with a wide gap was tested for a magnetic state only in r²SCAN. There is no spin–orbit coupling, and no thermal or zero-point term. A cell's highest filled and lowest empty Kohn–Sham levels are given where they lie at the guest, shifted for its images, which can put them outside the gap.", "cells": "The film is modelled by 6 periodic cells, with no surface, which were chosen from 8 for a low energy and a wide gap. First the learned potential PET-MAD-S 1.6 quenched them from the melt at a median rate of about 60 K/ps, with springs to keep hot anions from pairing. r²SCAN, in an earlier build of our DFT code, then aged each by keeping whichever of over 100 local disturbances lowered it, and r²SCAN+rVV10 relaxed it to zero stress. This record uses 2 of them.", "check_against_measurements": "This film and charge haven't been checked. In the method's main check, which it missed, singly charged ions' barriers in SiO₂ and As₂Se₃ were about a quarter too low. Six looser comparisons were from 56% too low to 31% too high, and four disputed or doubtful measurements were missed by factors of 2 to 9.", "known_errors": "Cells' barriers scatter by a median 21% of their mean. A missed chain leaves a barrier too high, and a missed site too low. Searched twice as hard from another seed, 11 barriers under 2.8 eV moved by a mean of 7% (37% at worst). Higher ones are usually too high: 11 moved by a mean of 12% (39% at worst), mostly downwards. The RPA, at r²SCAN's structures, differed from 113 full shells' barriers by a mean of 4%, and VASP's r²SCAN from 14 barriers by 1%. In cells four times as large, 9 barriers at charge +1 moved by a mean of 1.4%, and 3 other saddles weren't found again. Real films have rarer and deeper traps, and other defects, than a few small cells do.", "film_alone": {"atoms_in_a_cell": {"Al": 30, "Mg": 15, "O": 60}, "density_g_per_cm3": 3.11, "r²SCAN_permittivity_at_Γ_as_a_median_of_three_cells": {"static": 8.49, "optical": 2.79}, "gap_at_Γ_eV": {"r²SCAN": 4.29, "r²SCAN+rVV10": 4.22, "PBEsol": 3.54, "HSE06": 5.33, "DD-PBE0": 7.17}}, "definitions": "A cell's barrier is the highest top on the lowest chain of hops found that takes the guest from its lowest site to a site at least 10 Å away, and counts from the lowest site. The search, in r²SCAN, pulled the guest from the low sites in many directions, ran elastic bands between some of them, converged the saddles that mattered, and relaxed to both sides of each. The other methods were run only at the first site and r²SCAN's one or two highest tops, so they can miss their own highest. It's that atom's own barrier, with no field and no other defect. The charge is the whole cell's, and the barrier has no correction for its images. The film's strain energy is that of its atoms as they stand, with the guest taken away, over the untouched film. Its lasting change compares the last site with the first, each emptied and relaxed. Two of the film's atoms count as bonded up to 0.33 Å over their covalent radii's sum, unless both are Si, Ge, B or P and they share two or more N, O or C neighbours. A bond is listed as broken or made only if their distance also changes by over 0.5 Å, and a metal's contacts with metals, Si or Ge aren't listed.", "this_charge's_mean_energy_over_the_stablest_at_mid-gap_eV": {"r²SCAN": 0.85, "HSE06": 1.57}, "mean_barrier_eV": {"r²SCAN": 2.32, "r²SCAN+rVV10": 2.34, "PBEsol": 2.26, "HSE06": 2.22, "DD-PBE0": 2.28}, "methods_spread_percent_of_r²SCAN's": 5, "methods_agree_on_the_cells'_order": false, "rates": {"about": "log₁₀ of the rate a second of such a move, from each method's mean barrier, with an assumed prefactor of 10¹³ a second, no field, and the film and the charge unchanged. An error of 0.2 eV is 1.5 powers of ten at 400 °C.", "100 °C": {"r²SCAN": -18.3, "r²SCAN+rVV10": -18.6, "PBEsol": -17.5, "HSE06": -17.0, "DD-PBE0": -17.8, "r²SCAN's_slowest_and_fastest_cells": [-19.3, -17.3]}, "400 °C": {"r²SCAN": -4.4, "r²SCAN+rVV10": -4.5, "PBEsol": -3.9, "HSE06": -3.6, "DD-PBE0": -4.1, "r²SCAN's_slowest_and_fastest_cells": [-4.9, -3.8]}}, "by_cell": {"cell 1": {"search": "6 paths that a learned potential proposed, 226 pulls and 14 bands met 123 sites and 34 converged saddles, in 7,571 force calls, of which the last 3,933 gained little or nothing.", "barrier_eV": {"r²SCAN": 2.24, "r²SCAN+rVV10": 2.28, "PBEsol": 2.28, "HSE06": 2.14, "DD-PBE0": 2.11}, "r²SCAN": {"lowest_site": {"film's_bonds_changed": "none", "neighbours_Å": "O 1.86, O 1.89, Al 2.72", "guest's_Bader_charge_e": 0.02, "cell's_moment_μB": 0, "highest_filled_level": {"over_the_film's_valence_edge_eV": 2.8, "share_on_the_guest": 0.88}, "film's_strain_energy_eV": 0.48, "atoms_within_3.6_Å_of_the_guest_xyz": "O 0.48 1.74 -0.48; O -0.84 -1.40 0.94; Al -0.91 1.84 -1.63; Al -1.16 -0.33 2.37; Al 2.25 -1.19 -0.97; O 2.36 -1.23 0.89; Mg -0.16 2.58 1.20; O -2.44 1.52 -0.58; Mg 0.89 -2.24 1.71; O -2.02 -1.41 -1.67; O -1.21 1.40 2.36; Al 2.23 1.95 -0.70; Al -2.08 -2.36 0.07; O 2.82 0.51 -1.41; Al -3.01 -0.07 -1.08; O -1.49 0.80 -2.93; O 1.53 -2.98 -0.94; O 0.24 -1.00 3.35; O 1.76 -1.37 -2.76; O 2.06 0.78 2.80"}, "highest_top": {"distance_from_the_lowest_site_Å": 4.7, "film's_bonds_changed_since_then": {"broken": {"Al–O": 1, "Mg–O": 2}, "made": {"Mg–O": 2}}, "neighbours_Å": "O 1.86, O 2.19, Mg 2.28, Al 2.34, Mg 2.52", "guest's_Bader_charge_e": -0.09, "cell's_moment_μB": 0, "highest_filled_level": {"over_the_film's_valence_edge_eV": 2.58, "share_on_the_guest": 0.83}, "film's_strain_energy_eV": 1.17, "atoms_within_3.6_Å_of_the_guest_xyz": "O -1.11 -0.92 1.17; O 1.89 0.59 -0.92; Mg 0.62 2.19 0.10; Al 1.47 -1.07 -1.48; Al -0.65 -2.34 0.13; O -0.73 1.96 -1.39; Mg 0.40 -0.30 2.47; O -0.06 -0.87 -2.41; O 0.97 -2.51 -0.47; O 0.73 1.64 2.25; Al -0.65 0.82 -2.71; O -2.97 1.58 0.32; O -1.78 -2.67 -1.27; Al -2.78 -1.20 1.76; O -0.98 3.25 0.91; O -3.07 -0.30 -1.82"}, "hops": [{"top_eV": 1.32, "neighbours_at_the_top_Å": "O 1.85, O 2.10, O 2.20, Al 2.25, Al 2.43, Mg 2.61", "next_site_eV": 0.47, "neighbours_there_Å": "O 1.79, O 1.84, Mg 2.46, Mg 2.57, Mg 3.09", "guest_moves_Å": 2.5, "film's_largest_move_Å": 1.1, "lesser_sites_passed": 2}, {"top_eV": 2.24, "neighbours_at_the_top_Å": "O 1.86, O 2.19, Mg 2.28, Al 2.34, Mg 2.52", "next_site_eV": 0.14, "neighbours_there_Å": "O 1.86, O 1.92, O 2.34, Mg 2.43", "guest_moves_Å": 3.7, "film's_largest_move_Å": 0.4, "lesser_sites_passed": 3}, {"top_eV": 2.07, "neighbours_at_the_top_Å": "O 1.79, O 2.04, Al 2.24, Al 2.27, O 2.33", "next_site_eV": 1.17, "neighbours_there_Å": "O 1.79, O 1.83, Al 2.20, Mg 2.30, Al 2.70", "guest_moves_Å": 3.7, "film's_largest_move_Å": 1.0, "lesser_sites_passed": 3}, {"top_eV": 2.08, "neighbours_at_the_top_Å": "O 1.89, O 2.17, O 2.18, Al 2.28, Mg 2.37, Al 2.57, Al 2.61", "next_site_eV": 0.8, "neighbours_there_Å": "O 1.88, O 1.96, Al 2.23, O 2.30, Al 2.42", "guest_moves_Å": 2.3, "film's_largest_move_Å": 0.3}, {"top_eV": 1.53, "neighbours_at_the_top_Å": "O 1.92, Al 2.52, Al 2.71, Al 2.71", "next_site_eV": 0.19, "neighbours_there_Å": "O 1.85, O 1.90, Al 2.33, O 2.36, Al 2.56", "guest_moves_Å": 2.2, "film's_largest_move_Å": 1.0, "lesser_sites_passed": 5}, {"top_eV": 1.55, "neighbours_at_the_top_Å": "O 1.90, O 2.03, Al 2.19, O 2.39, O 2.44, Al 2.47", "next_site_eV": 0.45, "neighbours_there_Å": "O 1.89, O 1.97, Al 2.36, Al 2.39, O 2.45, Mg 3.17", "guest_moves_Å": 3.2, "film's_largest_move_Å": 0.7, "lesser_sites_passed": 1}], "film's_bonds_changed_at_the_end": {"broken": {"Al–O": 1, "Mg–O": 2}, "made": {"Al–O": 2, "Mg–O": 2}}, "lasting_change_in_the_film_eV": 0.31}}, "cell 2": {"search": "199 pulls and 12 bands met 77 sites and 18 converged saddles, in 4,794 force calls, of which the last 4,019 gained little or nothing.", "barrier_eV": {"r²SCAN": 2.39, "r²SCAN+rVV10": 2.4, "PBEsol": 2.23, "HSE06": 2.3, "DD-PBE0": 2.46}, "r²SCAN": {"lowest_site": {"film's_bonds_changed": "none", "neighbours_Å": "O 1.86, O 1.90, O 2.26, Al 2.34", "guest's_Bader_charge_e": -0.1, "cell's_moment_μB": 0, "highest_filled_level": {"over_the_film's_valence_edge_eV": 2.11, "share_on_the_guest": 0.71}, "film's_strain_energy_eV": 1.21, "atoms_within_3.6_Å_of_the_guest_xyz": "O 1.16 -0.65 -1.30; O -1.40 0.77 1.03; O -0.89 0.80 -1.91; Al 0.98 -2.12 -0.17; Al -0.58 -1.00 -2.19; Al -0.27 2.06 1.57; O 1.22 1.26 2.05; Mg -2.53 0.82 -0.90; Mg 2.40 0.93 -1.33; O -0.30 -2.67 -1.35; Al 0.96 -0.27 2.87; O -2.39 -1.90 0.65; O -0.69 -1.06 2.87; Al -1.18 -2.40 1.79; O 0.40 -3.11 1.30; Al -1.94 0.35 2.81; O -2.34 -1.29 -2.20; Al -0.02 1.87 -2.94; O -0.37 3.49 0.67"}, "highest_top": {"distance_from_the_lowest_site_Å": 7.1, "film's_bonds_changed_since_then": "none", "neighbours_Å": "O 1.94, O 2.15, O 2.20, Al 2.23", "guest's_Bader_charge_e": -0.02, "cell's_moment_μB": 0, "highest_filled_level": {"over_the_film's_valence_edge_eV": 3.62, "share_on_the_guest": 0.87}, "film's_strain_energy_eV": 0.47, "atoms_within_3.6_Å_of_the_guest_xyz": "O 0.87 1.12 1.32; O -1.52 -1.53 0.05; O -1.06 0.28 -1.91; Al -1.91 -0.10 1.14; Al 2.28 0.98 0.18; Al -1.21 -1.46 -1.68; O 1.78 1.34 -1.47; O -1.81 1.68 1.19; Al -0.31 2.51 1.06; Al 0.48 0.93 -2.55; Al 0.64 -0.01 2.78; O -1.11 -0.60 2.63; O 2.90 -0.65 0.17; O 0.12 -2.34 -2.34; O 1.24 -1.74 2.59; O 0.18 3.39 -0.36"}, "hops": [{"top_eV": 1.52, "neighbours_at_the_top_Å": "O 1.98, O 2.09, Al 2.18, O 2.27, O 2.42, Al 2.43, Mg 2.54, Mg 2.88", "next_site_eV": 0.48, "neighbours_there_Å": "O 1.90, O 1.91, Mg 2.48, Mg 2.75, Al 2.77", "guest_moves_Å": 3.4, "film's_largest_move_Å": 0.4, "lesser_sites_passed": 1}, {"top_eV": 1.89, "neighbours_at_the_top_Å": "O 1.86, O 2.22, Al 2.47, Mg 2.50, Al 2.62", "next_site_eV": 1.56, "neighbours_there_Å": "O 1.95, O 2.01, Al 2.36, Mg 2.55, Al 2.71", "guest_moves_Å": 2.5, "film's_largest_move_Å": 0.3, "lesser_sites_passed": 1}, {"top_eV": 1.96, "top_is": "the highest point of a pull or a band, as no saddle converged", "neighbours_at_the_top_Å": "O 2.01, O 2.07, Al 2.42", "next_site_eV": 0.85, "neighbours_there_Å": "O 1.93, O 1.94, Al 2.40", "guest_moves_Å": 2.1, "film's_largest_move_Å": 0.3}, {"top_eV": 1.66, "neighbours_at_the_top_Å": "O 1.91, O 2.00, Mg 2.46", "next_site_eV": 0.88, "neighbours_there_Å": "O 1.93, O 1.97", "guest_moves_Å": 2.6, "film's_largest_move_Å": 0.4, "lesser_sites_passed": 2}, {"top_eV": 2.39, "neighbours_at_the_top_Å": "O 1.94, O 2.15, O 2.20, Al 2.23", "next_site_eV": 0.69, "neighbours_there_Å": "O 1.84, O 1.87, Al 2.21, O 2.22, Mg 2.82", "guest_moves_Å": 3.5, "film's_largest_move_Å": 0.4, "lesser_sites_passed": 1}, {"top_eV": 1.87, "neighbours_at_the_top_Å": "O 1.86, O 2.00, Al 2.28, O 2.40, Mg 2.54", "next_site_eV": 0.48, "neighbours_there_Å": "O 1.90, O 1.91, Mg 2.48, Mg 2.75, Al 2.77", "guest_moves_Å": 3.5, "film's_largest_move_Å": 0.3, "lesser_sites_passed": 1}], "film's_bonds_changed_at_the_end": "none", "lasting_change_in_the_film_eV": 0.0}}}, "doubts": ["Some of these results are doubtful; see the notes after them."], "notes_on_the_results": {"doubts": ["At the lowest site in cell 2, the state in HSE06 and DD-PBE0 has opposite spins on different atoms, but the structure was found without spin."]}, "run_times": ["further relaxations at one charge, in r²SCAN at the searches' cutoff, in our DFT code, 2 runs (106 atoms): 73 to 76 s each on one H100.", "a stretch of the search for hops, in r²SCAN at the searches' cutoff, in our DFT code, 3 runs (106 atoms): 365 to 591 s each on one H100.", "searches for saddles and their ends with a learned potential, and not DFT, 2 runs (106 atoms): 308 to 462 s each on one shared H100.", "saddles from proposed paths, in r²SCAN at the searches' cutoff, in our DFT code (106 atoms): 102 s on one H100.", "bands that could complete a lower chain, in r²SCAN at the searches' cutoff, in our DFT code, 2 runs (106 atoms): 39 to 43 s each on one H100.", "single points in r²SCAN, with the search for lower states, in our DFT code, 7 runs (105 to 106 atoms): 58 to 781 s each on 8 vCPUs (AMD EPYC 9755).", "single points in r²SCAN, then r²SCAN+rVV10, then PBEsol, with the search for lower states, in our DFT code, 5 runs (106 atoms): 178 to 238 s each on 8 vCPUs (AMD EPYC 9755, Intel Xeon 6975P-C).", "single points in HSE06, then DD-PBE0, with the search for lower states, in our DFT code, 5 runs (106 atoms): 44 to 80 s each on one H100.", "relaxations of the film with the guest taken out, in r²SCAN at the searches' cutoff, in our DFT code, 2 runs (105 atoms): 103 to 118 s each on 4 vCPUs (AMD EPYC 9755)."]}